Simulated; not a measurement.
{"formula": "AlOCl", "space_group": "Pmmn", "property": "surface energy and band edges", "of": {"face": "(0 0 1)", "termination": "Cl, with Al at 1.67 Å beneath it as cut"}, "method": {"name": "r²SCAN+rVV10 on a slab, with HSE06 for the band edges that are marked so", "program": "dft", "known_error": "In our tests on ten faces, ionisation energies were on average 0.4 eV off in HSE06 and 0.8 in r²SCAN, and up to 1.1 and 1.7 too low (MgO), and seven faces' affinities 0.3 and 0.4 eV off on average, and up to 0.9 and 1.2; the surface energy is untested."}, "notes": ["Layers, chains or molecules can stay where the learned potential left them, with forces under the limit, so the outer atoms' moves are unsure.", "The cut breaks no bond between nearest neighbours.", "The slab is bare and stoichiometric. A learned potential (PET-OMat) chose its cut and starting positions, from which r²SCAN+rVV10 relaxed it, with its middle held. A reconstruction may have been missed.", "The remaining notes are on the crystal's structure and ground state.", "The gap in r²SCAN+rVV10 is typically 20 to 30% too narrow, by our tests."], "caution": "Some of these results are doubtful; see the notes after them.", "structure": {"origin_choice": 2, "cell": {"a": 3.142, "b": 3.612, "c": 7.787}, "sites": [["Al", "2a", 0.25, 0.25, 0.1056], ["O", "2b", 0.25, 0.75, 0.0496], ["Cl", "2b", 0.25, 0.75, 0.6797]], "relaxed_in": "r²SCAN+rVV10", "starting_structure": "a calculated one from the Materials Project", "slab": {"atoms": 18, "thickness_A": 23.4, "surface_cell": {"a": 3.14, "b": 3.61, "gamma": 90.0}}}, "values": {"surface_energy_J_per_m2": 0.12, "cleavage_energy_meV_per_A2": 15.6, "ionisation_energy_eV": 8.22, "electron_affinity_eV": 1.58, "ionisation_energy_hse06_eV": 8.84, "electron_affinity_hse06_eV": 1.42, "gap_at_face_eV": 6.64, "tensile_surface_stress_averaged_over_directions_N_per_m": 0.0, "outer_atoms_move_out_from_slab_middle_A": {"Cl": 0.0}}, "ground_state": {"method": "r²SCAN+rVV10", "program": "dft", "energy_above_hull_meV_per_atom": 5, "magnetic_order": "none"}, "notes_on_the_results": {"notes": ["The gap is wider than any in our tests, so the band edges may be off by more than in those.", "The remaining notes are on the crystal's structure and ground state.", "An estimate puts this formula's other structure higher. It rests on a stored DFT result in the DFT code's r²SCAN, shifted by a fit to the scale of the DFT code's r²SCAN+rVV10. Only the shift depends on a structure that a learned potential relaxed."]}, "run_times": {"this_property": ["The learned potential PET-OMat, first guess at the structure, which DFT may not use (6 atoms): 14 s on 4 vCPUs (AMD EPYC).", "The learned potential PET-OMat, screening and relaxations of candidate slabs (at most 128 atoms, 12 faces): 1.7 min on 16 vCPUs (Intel Xeon).", "r²SCAN+rVV10 relaxation in a fixed cell (12 atoms, 30 k-points, cell with vacuum, 2 steps): 7 s on 4 vCPUs (Intel Xeon).", "r²SCAN+rVV10 relaxation in a fixed cell (18 atoms, 30 k-points, cell with vacuum, 2 steps): 7 s on 16 vCPUs (AMD EPYC).", "r²SCAN+rVV10 single point, 4 runs: from 6 s (6 atoms, 168 k-points) to 14 s (18 atoms, 42 k-points, cell with vacuum) on 4 vCPUs (Intel Xeon), summing to 38 s.", "r²SCAN+rVV10 single point with band energies (18 atoms, 42 k-points, bands at 44 k-points, cell with vacuum): 9 s on 16 vCPUs (AMD EPYC).", "r²SCAN+rVV10 single point with band energies, 2 runs (6 atoms, bands at 1 k-point): 4 s (64 k-points) and 4 s (108 k-points) on 4 vCPUs (Intel Xeon).", "HSE06 single point with band energies (6 atoms, 64 k-points, bands at 2 k-points): 7 s on 16 vCPUs (AMD EPYC).", "HSE06 single point (12 atoms, 16 k-points, cell with vacuum): 11 s on 16 vCPUs (AMD EPYC).", "Together these used 41 vCPU-minutes."]}}